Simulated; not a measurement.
{"formula": "CsAgCdF6", "space_group": "Imma", "property": "spin–orbit splittings at the band edges", "method": {"name": "r²SCAN with spin–orbit coupling", "program": "dft", "known_error": "In our tests on 11 semiconductors with no atom heavier than tellurium, r²SCAN's split-off energies were typically 5% under the measured ones (in Carrier and Wei, arXiv:cond-mat/0403409), while its gaps are usually too narrow, and its spin splittings have had only one test against measurement (Sakano et al., arXiv:1205.3005)."}, "notes": ["The bands, and so the gap, were made self-consistent with spin–orbit coupling, with no atom moved.", "The crystal has an inversion, which with time reversal keeps every level twofold, so no band's spins are split.", "Coordinates of k are in the reciprocal axes of the conventional cell.", "The remaining notes are on the crystal's structure and ground state.", "In our tests on oxides and fluorides of Cu or Ag that is beyond divalent, the gap in r²SCAN was typically 45 to 65% narrower than HSE06's, which may itself be too wide."], "structure": {"cell": {"a": 7.119, "b": 8.535, "c": 10.438}, "sites": [["Cs", "4e", 0, 0.25, 0.6497], ["Ag", "4a", 0, 0, 0], ["Cd", "4c", 0.25, 0.25, 0.25], ["F", "4e", 0, 0.25, 0.1161], ["F", "4e", 0, 0.25, 0.3714], ["F", "16j", 0.1911, 0.0202, 0.869]], "relaxed_in": "r²SCAN", "starting_structure": "a calculated one from the Alexandria database"}, "values": {"r²SCAN_gap_without_the_coupling_eV": 1.0, "r²SCAN_gap_with_the_coupling_eV": 1.0, "valence_top_at": "Γ", "conduction_bottom_at": "zone-boundary point k = (0, 0, 1)", "valence_spin_splitting_meV": 0, "valence_spin_splitting_coefficient_α_eV_Å": 0, "conduction_spin_splitting_meV": 0, "conduction_spin_splitting_coefficient_α_eV_Å": 0}, "ground_state": {"method": "r²SCAN", "program": "dft", "energy_above_hull_meV_per_atom": 72, "magnetic_order": "none"}, "notes_on_the_results": {"notes": ["Without the coupling, neither edge is a threefold level that lies clear of the other bands, so no split-off energy is given."]}, "run_times": {"this_property": ["r²SCAN+SOC single point with band energies (18 atoms, 48 k-points, with a search for the band edges over many further k-points): 20 s on 16 vCPUs (Intel Xeon)."]}}